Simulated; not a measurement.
{"material": "amorphous Ga₂Si₂O₇ on GaN", "family": "amorphous insulators on GaN and silicon carbide", "design": {"channel": "GaN", "host": "Ga", "guest": "Si", "share": 0.5, "nitrogen": 0}, "what": "one periodic stack of amorphous Ga₂Si₂O₇ and GaN(0001), with two interfaces", "formula": "Ga142H18N120O86Si22", "method": "Quenched from the melt with the learned potential PET-MAD, and partly relaxed in r²SCAN with the channel's inner planes held. The barriers use this stack's line-up, HSE06 edges for the channel, and dielectric-dependent PBE0 edges for the vibrating glass. The channel is two mirrored halves, whose backs are capped with hydrogen and face each other across a gap.", "check_against_measurements": {"summary": "Barriers for holes were compared with 18 photoemission values from three groups, mostly of simple oxides on GaN. A change of insulator within one group's values was 0.63 eV off, against 1.03 eV for predicting no change, but among the metal oxides alone it was hardly better than predicting no change. Barriers for electrons failed the same check (1.6 eV off, no better than no change), and oxynitrides, the interface's own dipole and the other properties are unchecked.", "properties": {"barrier for holes": {"bar": "missed, with an error in a change of 0.63 eV, where 0.5 was allowed and predicting no change gives 1.03", "least_change_taken_as_resolved": "0.65 eV"}}, "failed": {"barrier for electrons": "an error in a change of 1.63 eV, against a bar of 0.50 and 1.60 for predicting no change"}}, "known_limit": "Against 12 measured cases on GaN and SiC, ten of this method's conduction edges were within about 0.8 eV, as often high as low. MgO's was about 3 eV too low, and that of an oxide of Al and Ti 1.5 eV too high. So a change in the barrier for electrons between insulators was no better than predicting none.", "caveats": ["By our own rule, a cell is partly crystallised if its cations' strongest Bragg peak is over half a perfect crystal's. Glassy ones have 0.15 to 0.4 of it, and some lie between.", "The hybrid's gaps of these glasses can miss those of real films by about 2 eV either way. Silica's is 9.9 eV against a measured 8.9 (Afanas'ev and Stesmans, 2000), and MgO's barriers on GaN are 2.3 eV for holes and 0.1 for electrons, against a measured 1.2 and 2.8 (Supardan and colleagues, 2019)."], "against_photoemission": "This very pair wasn't compared. In the check's Ga₂O₃ on GaN, the insulator's conduction edge over the channel's valence edge is 0.38 eV below one group's measured value, and the barrier for holes is within 0.1 eV of one group's measured value. In the check's SiO₂ on GaN, the barrier for holes is within 0.1 eV of the median of 2 series of measurements (whose values span 1.2 eV). This design may miss by another amount.", "quench_ps": 13.8, "partly_crystallised": false, "strongest_bragg_peak_of_the_cations": 0.22, "barriers_ev": {"electrons": 1.621, "holes": 2.062}, "r2scan_gap_at_one_k_point_ev": 2.351, "largest_force_left_ev_angstrom": 0.126, "structure_from_learned_potential": {"lattice_angstrom": [[9.567, 5.524, 0.0], [-9.567, 5.524, 0.0], [0.0, 0.0, 47.63]], "sites_fractional": [["Ga", 0.0111, 0.5067, 0.5933], ["Ga", 0.1644, 0.836, 0.5877], ["Ga", 0.0043, 0.0055, 0.5891], ["Ga", 0.1686, 0.3366, 0.5902], ["Ga", 0.3315, 0.6691, 0.589], ["Ga", 0.3337, 0.1684, 0.5894], ["Ga", 0.4976, 0.5007, 0.5906], ["Ga", 0.6654, 0.839, 0.587], ["Ga", 0.4984, 0.0026, 0.5868], ["Ga", 0.6659, 0.3338, 0.5872], ["Ga", 0.8321, 0.67, 0.5876], ["Ga", 0.8363, 0.1714, 0.5883], ["N", 0.1668, 0.6712, 0.5751], ["N", 0.332, 0.0018, 0.575], ["N", 0.1701, 0.1693, 0.5753], ["N", 0.3349, 0.5042, 0.576], ["N", 0.4982, 0.8364, 0.5749], ["N", 0.501, 0.3363, 0.5758], ["N", 0.6623, 0.668, 0.5759], ["N", 0.8352, 0.0049, 0.5752], ["N", 0.6667, 0.168, 0.5748], ["N", 0.836, 0.5021, 0.5765], ["N", 0.9983, 0.8351, 0.5747], ["N", 0.0035, 0.3387, 0.5763], ["Ga", 0.166, 0.6664, 0.5347], ["Ga", 0.3327, 0.0002, 0.5343], ["Ga", 0.1671, 0.167, 0.5348], ["Ga", 0.3334, 0.5003, 0.5351], ["Ga", 0.4992, 0.8332, 0.5341], ["Ga", 0.4998, 0.3338, 0.5347], ["Ga", 0.6654, 0.666, 0.5347], ["Ga", 0.8344, 0.0012, 0.5344], ["Ga", 0.6672, 0.1668, 0.534], ["Ga", 0.8349, 0.5005, 0.5351], ["Ga", 0.9999, 0.8339, 0.5343], ["Ga", 0.0014, 0.3351, 0.5353], ["N", 0.0, 0.5, 0.5211], ["N", 0.1667, 0.8333, 0.5211], ["N", 0.0, 0.0, 0.5211], ["N", 0.1667, 0.3333, 0.5211], ["N", 0.3333, 0.6667, 0.5211], ["N", 0.3333, 0.1667, 0.5211], ["N", 0.5, 0.5, 0.5211], ["N", 0.6667, 0.8333, 0.5211], ["N", 0.5, 0.0, 0.5211], ["N", 0.6667, 0.3333, 0.5211], ["N", 0.8333, 0.6667, 0.5211], ["N", 0.8333, 0.1667, 0.5211], ["Ga", 0.0, 0.5, 0.48], ["Ga", 0.1667, 0.8333, 0.48], ["Ga", 0.0, 0.0, 0.48], ["Ga", 0.1667, 0.3333, 0.48], ["Ga", 0.3333, 0.6667, 0.48], ["Ga", 0.3333, 0.1667, 0.48], ["Ga", 0.5, 0.5, 0.48], ["Ga", 0.6667, 0.8333, 0.48], ["Ga", 0.5, 0.0, 0.48], ["Ga", 0.6667, 0.3333, 0.48], ["Ga", 0.8333, 0.6667, 0.48], ["Ga", 0.8333, 0.1667, 0.48], ["N", 0.1667, 0.6667, 0.4666], ["N", 0.3333, 1.0, 0.4666], ["N", 0.1667, 0.1667, 0.4666], ["N", 0.3333, 0.5, 0.4666], ["N", 0.5, 0.8333, 0.4666], ["N", 0.5, 0.3333, 0.4666], ["N", 0.6667, 0.6667, 0.4666], ["N", 0.8333, 1.0, 0.4666], ["N", 0.6667, 0.1667, 0.4666], ["N", 0.8333, 0.5, 0.4666], ["N", 0.0, 0.8333, 0.4666], ["N", 1.0, 0.3333, 0.4666], ["Ga", 0.1667, 0.6667, 0.4255], ["Ga", 0.3333, 1.0, 0.4255], ["Ga", 0.1667, 0.1667, 0.4255], ["Ga", 0.3333, 0.5, 0.4255], ["Ga", 0.5, 0.8333, 0.4255], ["Ga", 0.5, 0.3333, 0.4255], ["Ga", 0.6667, 0.6667, 0.4255], ["Ga", 0.8333, 1.0, 0.4255], ["Ga", 0.6667, 0.1667, 0.4255], ["Ga", 0.8333, 0.5, 0.4255], ["Ga", 0.0, 0.8333, 0.4255], ["Ga", 1.0, 0.3333, 0.4255], ["N", 0.0, 0.5, 0.412], ["N", 0.1667, 0.8333, 0.412], ["N", 0.0, 0.0, 0.412], ["N", 0.1667, 0.3333, 0.412], ["N", 0.3333, 0.6667, 0.412], ["N", 0.3333, 0.1667, 0.412], ["N", 0.5, 0.5, 0.412], ["N", 0.6667, 0.8333, 0.412], ["N", 0.5, 0.0, 0.412], ["N", 0.6667, 0.3333, 0.412], ["N", 0.8333, 0.6667, 0.412], ["N", 0.8333, 0.1667, 0.412], ["Ga", 0.0, 0.5, 0.371], ["Ga", 0.1667, 0.8333, 0.371], ["Ga", 0.0, 0.0, 0.371], ["Ga", 0.1667, 0.3333, 0.371], ["Ga", 0.3333, 0.6667, 0.371], ["Ga", 0.3333, 0.1667, 0.371], ["Ga", 0.5, 0.5, 0.371], ["Ga", 0.6667, 0.8333, 0.371], ["Ga", 0.5, 0.0, 0.371], ["Ga", 0.6667, 0.3333, 0.371], ["Ga", 0.8333, 0.6667, 0.371], ["Ga", 0.8333, 0.1667, 0.371], ["N", 0.1667, 0.6667, 0.3575], ["N", 0.3333, 1.0, 0.3575], ["N", 0.1667, 0.1667, 0.3575], ["N", 0.3333, 0.5, 0.3575], ["N", 0.5, 0.8333, 0.3575], ["N", 0.5, 0.3333, 0.3575], ["N", 0.6667, 0.6667, 0.3575], ["N", 0.8333, 1.0, 0.3575], ["N", 0.6667, 0.1667, 0.3575], ["N", 0.8333, 0.5, 0.3575], ["N", 0.0, 0.8333, 0.3575], ["N", 1.0, 0.3333, 0.3575], ["H", 0.3333, 1.0, 0.3361], ["H", 0.1667, 0.1667, 0.3361], ["H", 0.3333, 0.5, 0.3361], ["H", 0.5, 0.8333, 0.3361], ["H", 0.6667, 0.6667, 0.3361], ["H", 0.6667, 0.1667, 0.3361], ["H", 0.8333, 0.5, 0.3361], ["H", 0.0, 0.8333, 0.3361], ["H", 1.0, 0.3333, 0.3361], ["Ga", 0.0078, 0.4941, 0.9999], ["Ga", 0.1668, 0.8354, 0.0005], ["Ga", 0.9932, 0.9926, 0.9981], ["Ga", 0.1772, 0.3275, 0.0017], ["Ga", 0.3341, 0.6741, 0.9999], ["Ga", 0.3297, 0.1739, 0.0022], ["Ga", 0.5022, 0.5026, 0.0023], ["Ga", 0.6649, 0.8296, 0.9993], ["Ga", 0.5061, 0.0051, 0.9979], ["Ga", 0.6698, 0.3321, 0.999], ["Ga", 0.8334, 0.6639, 0.0004], ["Ga", 0.8289, 0.1617, 0.0026], ["N", 0.164, 0.6664, 0.0137], ["N", 0.3377, 0.0063, 0.012], ["N", 0.1576, 0.1545, 0.0152], ["N", 0.3341, 0.5048, 0.0133], ["N", 0.5011, 0.8368, 0.0127], ["N", 0.5027, 0.3346, 0.0132], ["N", 0.6672, 0.6654, 0.0151], ["N", 0.8301, 0.9952, 0.0133], ["N", 0.6666, 0.1681, 0.015], ["N", 0.8399, 0.4968, 0.012], ["N", 0.9975, 0.8314, 0.0134], ["N", 0.006, 0.3275, 0.0131], ["Ga", 0.1661, 0.6666, 0.0545], ["Ga", 0.3348, 0.0007, 0.0539], ["Ga", 0.1646, 0.1641, 0.0554], ["Ga", 0.3336, 0.5015, 0.0547], ["Ga", 0.5008, 0.8345, 0.0539], ["Ga", 0.5012, 0.3335, 0.0547], ["Ga", 0.6673, 0.6673, 0.0551], ["Ga", 0.8331, 0.9986, 0.0542], ["Ga", 0.6658, 0.1665, 0.0549], ["Ga", 0.8343, 0.4995, 0.0538], ["Ga", 0.9995, 0.8335, 0.0542], ["Ga", 0.0007, 0.3326, 0.0546], ["N", 0.0, 0.5, 0.068], ["N", 0.1667, 0.8333, 0.068], ["N", 0.0, 0.0, 0.068], ["N", 0.1667, 0.3333, 0.068], ["N", 0.3333, 0.6667, 0.068], ["N", 0.3333, 0.1667, 0.068], ["N", 0.5, 0.5, 0.068], ["N", 0.6667, 0.8333, 0.068], ["N", 0.5, 0.0, 0.068], ["N", 0.6667, 0.3333, 0.068], ["N", 0.8333, 0.6667, 0.068], ["N", 0.8333, 0.1667, 0.068], ["Ga", 0.0, 0.5, 0.1091], ["Ga", 0.1667, 0.8333, 0.1091], ["Ga", 0.0, 0.0, 0.1091], ["Ga", 0.1667, 0.3333, 0.1091], ["Ga", 0.3333, 0.6667, 0.1091], ["Ga", 0.3333, 0.1667, 0.1091], ["Ga", 0.5, 0.5, 0.1091], ["Ga", 0.6667, 0.8333, 0.1091], ["Ga", 0.5, 0.0, 0.1091], ["Ga", 0.6667, 0.3333, 0.1091], ["Ga", 0.8333, 0.6667, 0.1091], ["Ga", 0.8333, 0.1667, 0.1091], ["N", 0.1667, 0.6667, 0.1225], ["N", 0.3333, 1.0, 0.1225], ["N", 0.1667, 0.1667, 0.1225], ["N", 0.3333, 0.5, 0.1225], ["N", 0.5, 0.8333, 0.1225], ["N", 0.5, 0.3333, 0.1225], ["N", 0.6667, 0.6667, 0.1225], ["N", 0.8333, 1.0, 0.1225], ["N", 0.6667, 0.1667, 0.1225], ["N", 0.8333, 0.5, 0.1225], ["N", 0.0, 0.8333, 0.1225], ["N", 1.0, 0.3333, 0.1225], ["Ga", 0.1667, 0.6667, 0.1636], ["Ga", 0.3333, 1.0, 0.1636], ["Ga", 0.1667, 0.1667, 0.1636], ["Ga", 0.3333, 0.5, 0.1636], ["Ga", 0.5, 0.8333, 0.1636], ["Ga", 0.5, 0.3333, 0.1636], ["Ga", 0.6667, 0.6667, 0.1636], ["Ga", 0.8333, 1.0, 0.1636], ["Ga", 0.6667, 0.1667, 0.1636], ["Ga", 0.8333, 0.5, 0.1636], ["Ga", 0.0, 0.8333, 0.1636], ["Ga", 1.0, 0.3333, 0.1636], ["N", 0.0, 0.5, 0.177], ["N", 0.1667, 0.8333, 0.177], ["N", 0.0, 0.0, 0.177], ["N", 0.1667, 0.3333, 0.177], ["N", 0.3333, 0.6667, 0.177], ["N", 0.3333, 0.1667, 0.177], ["N", 0.5, 0.5, 0.177], ["N", 0.6667, 0.8333, 0.177], ["N", 0.5, 0.0, 0.177], ["N", 0.6667, 0.3333, 0.177], ["N", 0.8333, 0.6667, 0.177], ["N", 0.8333, 0.1667, 0.177], ["Ga", 0.0, 0.5, 0.2181], ["Ga", 0.1667, 0.8333, 0.2181], ["Ga", 0.0, 0.0, 0.2181], ["Ga", 0.1667, 0.3333, 0.2181], ["Ga", 0.3333, 0.6667, 0.2181], ["Ga", 0.3333, 0.1667, 0.2181], ["Ga", 0.5, 0.5, 0.2181], ["Ga", 0.6667, 0.8333, 0.2181], ["Ga", 0.5, 0.0, 0.2181], ["Ga", 0.6667, 0.3333, 0.2181], ["Ga", 0.8333, 0.6667, 0.2181], ["Ga", 0.8333, 0.1667, 0.2181], ["N", 0.1667, 0.6667, 0.2316], ["N", 0.3333, 1.0, 0.2316], ["N", 0.1667, 0.1667, 0.2316], ["N", 0.3333, 0.5, 0.2316], ["N", 0.5, 0.8333, 0.2316], ["N", 0.5, 0.3333, 0.2316], ["N", 0.6667, 0.6667, 0.2316], ["N", 0.8333, 1.0, 0.2316], ["N", 0.6667, 0.1667, 0.2316], ["N", 0.8333, 0.5, 0.2316], ["N", 0.0, 0.8333, 0.2316], ["N", 1.0, 0.3333, 0.2316], ["H", 0.3333, 1.0, 0.253], ["H", 0.1667, 0.1667, 0.253], ["H", 0.3333, 0.5, 0.253], ["H", 0.5, 0.8333, 0.253], ["H", 0.6667, 0.6667, 0.253], ["H", 0.6667, 0.1667, 0.253], ["H", 0.8333, 0.5, 0.253], ["H", 0.0, 0.8333, 0.253], ["H", 1.0, 0.3333, 0.253], ["Ga", 0.7593, 0.3259, 0.8884], ["O", 0.9938, 0.7149, 0.6717], ["Si", 0.1197, 0.2718, 0.8287], ["O", 0.558, 0.1586, 0.9154], ["Ga", 0.9869, 0.4751, 0.7906], ["O", 0.2826, 0.2976, 0.9715], ["O", 0.5166, 0.9887, 0.8608], ["O", 0.6466, 0.2863, 0.6295], ["O", 0.0923, 0.6914, 0.867], ["O", 0.2217, 0.9384, 0.6769], ["O", 0.1955, 0.3031, 0.6265], ["Ga", 0.4396, 0.997, 0.8953], ["O", 0.0436, 0.0063, 0.6958], ["Ga", 0.7888, 0.3557, 0.7456], ["O", 0.2438, 0.4314, 0.832], ["O", 0.1544, 0.8136, 0.6255], ["O", 0.7481, 0.2361, 0.8562], ["Si", 0.2631, 0.999, 0.7409], ["Si", 0.9358, 0.039, 0.8698], ["O", 0.0364, 0.7669, 0.9156], ["O", 0.0762, 0.2271, 0.9311], ["Si", 0.3057, 0.1818, 0.7933], ["O", 0.1767, 0.1853, 0.8097], ["O", 0.8017, 0.2533, 0.9197], ["Si", 0.6686, 0.662, 0.9501], ["O", 0.9598, 0.7339, 0.8218], ["Ga", 0.2401, 0.1103, 0.6833], ["O", 0.9889, 0.2824, 0.8152], ["O", 0.926, 0.5629, 0.7651], ["O", 0.5598, 0.927, 0.6833], ["O", 0.9972, 0.9925, 0.6268], ["O", 0.059, 0.1922, 0.8592], ["O", 0.2367, 0.8771, 0.829], ["O", 0.8153, 0.3126, 0.7823], ["O", 0.2492, 0.0421, 0.7728], ["O", 0.9603, 0.3809, 0.7277], ["O", 0.2171, 0.6965, 0.667], ["O", 0.6784, 0.8689, 0.6261], ["O", 0.3222, 0.2898, 0.6729], ["Ga", 0.1511, 0.4746, 0.7378], ["O", 0.1392, 0.5899, 0.9137], ["O", 0.4139, 0.1775, 0.8157], ["O", 0.8395, 0.209, 0.6261], ["O", 0.7181, 0.756, 0.8189], ["Si", 0.2055, 0.5701, 0.9425], ["O", 0.8892, 0.0866, 0.7695], ["O", 0.6599, 0.642, 0.917], ["O", 0.1054, 0.8536, 0.7344], ["O", 0.39, 0.9782, 0.7317], ["Si", 0.3631, 0.4036, 0.9451], ["O", 0.1533, 0.4932, 0.7761], ["O", 0.808, 0.6851, 0.6262], ["Ga", 0.8327, 0.8588, 0.639], ["O", 0.3691, 0.1562, 0.6272], ["O", 0.4218, 0.7336, 0.8128], ["O", 0.6656, 0.315, 0.9607], ["O", 0.6952, 0.5168, 0.6784], ["Si", 0.329, 0.3815, 0.646], ["O", 0.6537, 0.79, 0.9619], ["O", 0.3886, 0.3324, 0.9191], ["Si", 0.0442, 0.0657, 0.9306], ["O", 0.778, 0.0206, 0.869], ["Si", 0.8466, 0.7725, 0.837], ["Ga", 0.3674, 0.326, 0.7365], ["Ga", 0.8334, 0.1626, 0.7953], ["Ga", 0.9342, 0.725, 0.7579], ["O", 0.3026, 0.6953, 0.9628], ["O", 0.4734, 0.47, 0.6289], ["O", 0.2876, 0.6279, 0.7196], ["Ga", 0.7356, 0.5732, 0.8936], ["O", 0.9009, 0.1295, 0.684], ["O", 0.8974, 0.4819, 0.6306], ["Si", 0.6858, 0.0707, 0.8515], ["Si", 0.1564, 0.7991, 0.6583], ["O", 0.973, 0.9947, 0.9601], ["O", 0.3892, 0.3181, 0.7732], ["O", 0.0591, 0.457, 0.9606], ["O", 0.6273, 0.3853, 0.8844], ["O", 0.4912, 0.1443, 0.6754], ["O", 0.1792, 0.0415, 0.9263], ["O", 0.1024, 0.6028, 0.8177], ["Si", 0.681, 0.53, 0.7116], ["Ga", 0.4627, 0.2533, 0.8993], ["O", 0.952, 0.0021, 0.902], ["O", 0.8085, 0.1766, 0.9646], ["Si", 0.1748, 0.8923, 0.9313], ["Ga", 0.5481, 0.8897, 0.647], ["Ga", 0.3715, 0.0426, 0.8405], ["O", 0.814, 0.9351, 0.7251], ["O", 0.8792, 0.5176, 0.898], ["Ga", 0.5275, 0.0473, 0.7047], ["O", 0.2387, 0.3723, 0.7241], ["O", 0.687, 0.0289, 0.8181], ["Ga", 0.8524, 0.2402, 0.7018], ["O", 0.5059, 0.0154, 0.6274], ["O", 0.3986, 0.7256, 0.6288], ["Si", 0.8838, 0.9872, 0.6952], ["O", 0.2924, 0.1413, 0.7219], ["O", 0.516, 0.5057, 0.7167], ["O", 0.302, 0.8808, 0.9168], ["O", 0.5446, 0.0347, 0.9604], ["Si", 0.8074, 0.3174, 0.6412], ["O", 0.6482, 0.8463, 0.7684], ["O", 0.6951, 0.1741, 0.7241], ["O", 0.3126, 0.5134, 0.6644], ["Si", 0.6641, 0.1809, 0.946], ["Ga", 0.9906, 0.8181, 0.7021], ["Si", 0.0428, 0.6442, 0.8985], ["Ga", 0.6017, 0.8103, 0.8047], ["Si", 0.495, 0.1486, 0.642], ["O", 0.2901, 0.4904, 0.9349], ["Ga", 0.8318, 0.58, 0.6529], ["O", 0.8068, 0.8446, 0.6765], ["O", 0.9435, 0.9329, 0.8478], ["O", 0.7921, 0.6719, 0.8632], ["Si", 0.2601, 0.61, 0.6461], ["Si", 0.097, 0.7324, 0.8342], ["O", 0.5139, 0.5163, 0.9617], ["Ga", 0.9557, 0.2819, 0.941], ["O", 0.8948, 0.8509, 0.7704], ["O", 0.6691, 0.4103, 0.7324], ["O", 0.1552, 0.5245, 0.6212], ["O", 0.8292, 0.6775, 0.7216], ["Ga", 0.368, 0.5384, 0.7044], ["O", 0.8135, 0.3287, 0.6741], ["O", 0.1637, 0.8592, 0.9637], ["O", 0.3645, 0.0996, 0.8766], ["Ga", 0.2653, 0.573, 0.8097], ["O", 0.7931, 0.6451, 0.9633], ["Si", 0.8097, 0.9262, 0.7592]]}, "structure_after_r2scan": {"lattice_angstrom": [[9.567, 5.524, 0.0], [-9.567, 5.524, 0.0], [0.0, 0.0, 47.63]], "sites_fractional": [["Ga", 0.0122, 0.5048, 0.5933], ["Ga", 0.1647, 0.8338, 0.5879], ["Ga", 0.0044, 0.0039, 0.5892], ["Ga", 0.1691, 0.3349, 0.5905], ["Ga", 0.332, 0.6674, 0.5891], ["Ga", 0.3344, 0.1665, 0.5898], ["Ga", 0.498, 0.4991, 0.5906], ["Ga", 0.6659, 0.8377, 0.5873], ["Ga", 0.499, 0.0013, 0.5871], ["Ga", 0.6667, 0.333, 0.5874], ["Ga", 0.8326, 0.6685, 0.588], ["Ga", 0.8366, 0.1702, 0.5884], ["N", 0.1678, 0.6697, 0.5752], ["N", 0.3324, 1.0, 0.5753], ["N", 0.1709, 0.1678, 0.5755], ["N", 0.3352, 0.5028, 0.5761], ["N", 0.4988, 0.8354, 0.5751], ["N", 0.5014, 0.3346, 0.576], ["N", 0.663, 0.6669, 0.576], ["N", 0.8354, 0.0038, 0.5753], ["N", 0.6669, 0.1672, 0.5749], ["N", 0.8366, 0.5009, 0.5767], ["N", 0.9989, 0.8336, 0.575], ["N", 0.0042, 0.337, 0.5763], ["Ga", 0.1661, 0.6664, 0.5347], ["Ga", 0.3326, 0.0001, 0.5344], ["Ga", 0.1672, 0.1669, 0.535], ["Ga", 0.3334, 0.5001, 0.5352], ["Ga", 0.4993, 0.8332, 0.5342], ["Ga", 0.4997, 0.3337, 0.5348], ["Ga", 0.6654, 0.6659, 0.5348], ["Ga", 0.8344, 0.0012, 0.5345], ["Ga", 0.6671, 0.1668, 0.5341], ["Ga", 0.8349, 0.5005, 0.5352], ["Ga", 0.0, 0.8338, 0.5344], ["Ga", 0.0015, 0.335, 0.5353], ["N", 0.0, 0.5, 0.5211], ["N", 0.1667, 0.8333, 0.5211], ["N", 0.0, 0.0, 0.5211], ["N", 0.1667, 0.3333, 0.5211], ["N", 0.3333, 0.6667, 0.5211], ["N", 0.3333, 0.1667, 0.5211], ["N", 0.5, 0.5, 0.5211], ["N", 0.6667, 0.8333, 0.5211], ["N", 0.5, 0.0, 0.5211], ["N", 0.6667, 0.3333, 0.5211], ["N", 0.8333, 0.6667, 0.5211], ["N", 0.8333, 0.1667, 0.5211], ["Ga", 0.0, 0.5, 0.48], ["Ga", 0.1667, 0.8333, 0.48], ["Ga", 0.0, 0.0, 0.48], ["Ga", 0.1667, 0.3333, 0.48], ["Ga", 0.3333, 0.6667, 0.48], ["Ga", 0.3333, 0.1667, 0.48], ["Ga", 0.5, 0.5, 0.48], ["Ga", 0.6667, 0.8333, 0.48], ["Ga", 0.5, 0.0, 0.48], ["Ga", 0.6667, 0.3333, 0.48], ["Ga", 0.8333, 0.6667, 0.48], ["Ga", 0.8333, 0.1667, 0.48], ["N", 0.1667, 0.6667, 0.4666], ["N", 0.3333, 1.0, 0.4666], ["N", 0.1667, 0.1667, 0.4666], ["N", 0.3333, 0.5, 0.4666], ["N", 0.5, 0.8333, 0.4666], ["N", 0.5, 0.3333, 0.4666], ["N", 0.6667, 0.6667, 0.4666], ["N", 0.8333, 1.0, 0.4666], ["N", 0.6667, 0.1667, 0.4666], ["N", 0.8333, 0.5, 0.4666], ["N", 0.0, 0.8333, 0.4666], ["N", 1.0, 0.3333, 0.4666], ["Ga", 0.1667, 0.6667, 0.4255], ["Ga", 0.3333, 1.0, 0.4255], ["Ga", 0.1667, 0.1667, 0.4255], ["Ga", 0.3333, 0.5, 0.4255], ["Ga", 0.5, 0.8333, 0.4255], ["Ga", 0.5, 0.3333, 0.4255], ["Ga", 0.6667, 0.6667, 0.4255], ["Ga", 0.8333, 1.0, 0.4255], ["Ga", 0.6667, 0.1667, 0.4255], ["Ga", 0.8333, 0.5, 0.4255], ["Ga", 0.0, 0.8333, 0.4255], ["Ga", 1.0, 0.3333, 0.4255], ["N", 0.0, 0.5, 0.412], ["N", 0.1667, 0.8333, 0.412], ["N", 0.0, 0.0, 0.412], ["N", 0.1667, 0.3333, 0.412], ["N", 0.3333, 0.6667, 0.412], ["N", 0.3333, 0.1667, 0.412], ["N", 0.5, 0.5, 0.412], ["N", 0.6667, 0.8333, 0.412], ["N", 0.5, 0.0, 0.412], ["N", 0.6667, 0.3333, 0.412], ["N", 0.8333, 0.6667, 0.412], ["N", 0.8333, 0.1667, 0.412], ["Ga", 0.0, 0.5, 0.371], ["Ga", 0.1667, 0.8333, 0.371], ["Ga", 0.0, 0.0, 0.371], ["Ga", 0.1667, 0.3333, 0.371], ["Ga", 0.3333, 0.6667, 0.371], ["Ga", 0.3333, 0.1667, 0.371], ["Ga", 0.5, 0.5, 0.371], ["Ga", 0.6667, 0.8333, 0.371], ["Ga", 0.5, 0.0, 0.371], ["Ga", 0.6667, 0.3333, 0.371], ["Ga", 0.8333, 0.6667, 0.371], ["Ga", 0.8333, 0.1667, 0.371], ["N", 0.1667, 0.6667, 0.3575], ["N", 0.3333, 1.0, 0.3575], ["N", 0.1667, 0.1667, 0.3575], ["N", 0.3333, 0.5, 0.3575], ["N", 0.5, 0.8333, 0.3575], ["N", 0.5, 0.3333, 0.3575], ["N", 0.6667, 0.6667, 0.3575], ["N", 0.8333, 1.0, 0.3575], ["N", 0.6667, 0.1667, 0.3575], ["N", 0.8333, 0.5, 0.3575], ["N", 0.0, 0.8333, 0.3575], ["N", 1.0, 0.3333, 0.3575], ["H", 0.3333, 1.0, 0.3361], ["H", 0.1667, 0.1667, 0.3361], ["H", 0.3333, 0.5, 0.3361], ["H", 0.5, 0.8333, 0.3361], ["H", 0.6667, 0.6667, 0.3361], ["H", 0.6667, 0.1667, 0.3361], ["H", 0.8333, 0.5, 0.3361], ["H", 0.0, 0.8333, 0.3361], ["H", 1.0, 0.3333, 0.3361], ["Ga", 0.0065, 0.4943, 0.9997], ["Ga", 0.1651, 0.8351, 0.0002], ["Ga", 0.9927, 0.9933, 0.9982], ["Ga", 0.1757, 0.327, 0.0014], ["Ga", 0.3323, 0.6735, 0.9997], ["Ga", 0.3286, 0.1732, 0.0016], ["Ga", 0.5008, 0.5021, 0.0019], ["Ga", 0.6638, 0.8294, 0.9989], ["Ga", 0.5047, 0.0045, 0.9977], ["Ga", 0.6679, 0.3313, 0.999], ["Ga", 0.832, 0.6636, 0.9999], ["Ga", 0.8274, 0.1616, 0.0023], ["N", 0.1627, 0.6664, 0.0136], ["N", 0.3363, 0.0057, 0.0119], ["N", 0.1577, 0.1551, 0.0151], ["N", 0.3331, 0.5043, 0.0132], ["N", 0.4999, 0.8361, 0.0126], ["N", 0.501, 0.3343, 0.0131], ["N", 0.666, 0.665, 0.0148], ["N", 0.8288, 0.995, 0.0132], ["N", 0.6652, 0.1675, 0.015], ["N", 0.8382, 0.4967, 0.0119], ["N", 0.9959, 0.831, 0.0133], ["N", 0.0047, 0.3275, 0.0129], ["Ga", 0.1659, 0.6666, 0.0544], ["Ga", 0.3348, 0.0008, 0.0537], ["Ga", 0.1645, 0.1641, 0.0554], ["Ga", 0.3335, 0.5015, 0.0545], ["Ga", 0.5008, 0.8345, 0.0537], ["Ga", 0.5011, 0.3335, 0.0545], ["Ga", 0.6672, 0.6673, 0.0549], ["Ga", 0.833, 0.9986, 0.0541], ["Ga", 0.6656, 0.1665, 0.0548], ["Ga", 0.8342, 0.4996, 0.0537], ["Ga", 0.9993, 0.8335, 0.054], ["Ga", 0.0006, 0.3326, 0.0544], ["N", 0.0, 0.5, 0.068], ["N", 0.1667, 0.8333, 0.068], ["N", 0.0, 0.0, 0.068], ["N", 0.1667, 0.3333, 0.068], ["N", 0.3333, 0.6667, 0.068], ["N", 0.3333, 0.1667, 0.068], ["N", 0.5, 0.5, 0.068], ["N", 0.6667, 0.8333, 0.068], ["N", 0.5, 0.0, 0.068], ["N", 0.6667, 0.3333, 0.068], ["N", 0.8333, 0.6667, 0.068], ["N", 0.8333, 0.1667, 0.068], ["Ga", 0.0, 0.5, 0.1091], ["Ga", 0.1667, 0.8333, 0.1091], ["Ga", 0.0, 0.0, 0.1091], ["Ga", 0.1667, 0.3333, 0.1091], ["Ga", 0.3333, 0.6667, 0.1091], ["Ga", 0.3333, 0.1667, 0.1091], ["Ga", 0.5, 0.5, 0.1091], ["Ga", 0.6667, 0.8333, 0.1091], ["Ga", 0.5, 0.0, 0.1091], ["Ga", 0.6667, 0.3333, 0.1091], ["Ga", 0.8333, 0.6667, 0.1091], ["Ga", 0.8333, 0.1667, 0.1091], ["N", 0.1667, 0.6667, 0.1225], ["N", 0.3333, 1.0, 0.1225], ["N", 0.1667, 0.1667, 0.1225], ["N", 0.3333, 0.5, 0.1225], ["N", 0.5, 0.8333, 0.1225], ["N", 0.5, 0.3333, 0.1225], ["N", 0.6667, 0.6667, 0.1225], ["N", 0.8333, 1.0, 0.1225], ["N", 0.6667, 0.1667, 0.1225], ["N", 0.8333, 0.5, 0.1225], ["N", 0.0, 0.8333, 0.1225], ["N", 1.0, 0.3333, 0.1225], ["Ga", 0.1667, 0.6667, 0.1636], ["Ga", 0.3333, 1.0, 0.1636], ["Ga", 0.1667, 0.1667, 0.1636], ["Ga", 0.3333, 0.5, 0.1636], ["Ga", 0.5, 0.8333, 0.1636], ["Ga", 0.5, 0.3333, 0.1636], ["Ga", 0.6667, 0.6667, 0.1636], ["Ga", 0.8333, 1.0, 0.1636], ["Ga", 0.6667, 0.1667, 0.1636], ["Ga", 0.8333, 0.5, 0.1636], ["Ga", 0.0, 0.8333, 0.1636], ["Ga", 1.0, 0.3333, 0.1636], ["N", 0.0, 0.5, 0.177], ["N", 0.1667, 0.8333, 0.177], ["N", 0.0, 0.0, 0.177], ["N", 0.1667, 0.3333, 0.177], ["N", 0.3333, 0.6667, 0.177], ["N", 0.3333, 0.1667, 0.177], ["N", 0.5, 0.5, 0.177], ["N", 0.6667, 0.8333, 0.177], ["N", 0.5, 0.0, 0.177], ["N", 0.6667, 0.3333, 0.177], ["N", 0.8333, 0.6667, 0.177], ["N", 0.8333, 0.1667, 0.177], ["Ga", 0.0, 0.5, 0.2181], ["Ga", 0.1667, 0.8333, 0.2181], ["Ga", 0.0, 0.0, 0.2181], ["Ga", 0.1667, 0.3333, 0.2181], ["Ga", 0.3333, 0.6667, 0.2181], ["Ga", 0.3333, 0.1667, 0.2181], ["Ga", 0.5, 0.5, 0.2181], ["Ga", 0.6667, 0.8333, 0.2181], ["Ga", 0.5, 0.0, 0.2181], ["Ga", 0.6667, 0.3333, 0.2181], ["Ga", 0.8333, 0.6667, 0.2181], ["Ga", 0.8333, 0.1667, 0.2181], ["N", 0.1667, 0.6667, 0.2316], ["N", 0.3333, 1.0, 0.2316], ["N", 0.1667, 0.1667, 0.2316], ["N", 0.3333, 0.5, 0.2316], ["N", 0.5, 0.8333, 0.2316], ["N", 0.5, 0.3333, 0.2316], ["N", 0.6667, 0.6667, 0.2316], ["N", 0.8333, 1.0, 0.2316], ["N", 0.6667, 0.1667, 0.2316], ["N", 0.8333, 0.5, 0.2316], ["N", 0.0, 0.8333, 0.2316], ["N", 1.0, 0.3333, 0.2316], ["H", 0.3333, 1.0, 0.253], ["H", 0.1667, 0.1667, 0.253], ["H", 0.3333, 0.5, 0.253], ["H", 0.5, 0.8333, 0.253], ["H", 0.6667, 0.6667, 0.253], ["H", 0.6667, 0.1667, 0.253], ["H", 0.8333, 0.5, 0.253], ["H", 0.0, 0.8333, 0.253], ["H", 1.0, 0.3333, 0.253], ["Ga", 0.7567, 0.3257, 0.8882], ["O", 0.996, 0.7128, 0.6721], ["Si", 0.1219, 0.2702, 0.829], ["O", 0.5551, 0.1585, 0.9154], ["Ga", 0.9892, 0.4728, 0.7908], ["O", 0.2815, 0.2981, 0.9712], ["O", 0.5181, 0.9882, 0.8611], ["O", 0.6489, 0.2854, 0.6298], ["O", 0.0918, 0.6906, 0.867], ["O", 0.2252, 0.9357, 0.6769], ["O", 0.196, 0.3001, 0.6266], ["Ga", 0.4385, 0.9967, 0.8952], ["O", 0.0469, 0.0034, 0.6958], ["Ga", 0.7922, 0.3537, 0.746], ["O", 0.246, 0.4299, 0.8322], ["O", 0.1549, 0.8097, 0.6258], ["O", 0.7486, 0.2352, 0.8562], ["Si", 0.2662, 0.997, 0.7413], ["Si", 0.9367, 0.0379, 0.8699], ["O", 0.0344, 0.7669, 0.9154], ["O", 0.0734, 0.2258, 0.9312], ["Si", 0.3069, 0.1798, 0.7935], ["O", 0.1782, 0.183, 0.8101], ["O", 0.7992, 0.2536, 0.9196], ["Si", 0.667, 0.6622, 0.9495], ["O", 0.9617, 0.7333, 0.8216], ["Ga", 0.2429, 0.107, 0.6835], ["O", 0.991, 0.2802, 0.8155], ["O", 0.9306, 0.5617, 0.7651], ["O", 0.5609, 0.9245, 0.6835], ["O", 0.9963, 0.9903, 0.6269], ["O", 0.061, 0.1907, 0.8595], ["O", 0.2386, 0.8752, 0.829], ["O", 0.8179, 0.3095, 0.7826], ["O", 0.2513, 0.0403, 0.7731], ["O", 0.9634, 0.3793, 0.7278], ["O", 0.2174, 0.6923, 0.6673], ["O", 0.6787, 0.8669, 0.6264], ["O", 0.3242, 0.2861, 0.6728], ["Ga", 0.1534, 0.4707, 0.7382], ["O", 0.137, 0.59, 0.9137], ["O", 0.4157, 0.1757, 0.8158], ["O", 0.8404, 0.2076, 0.6261], ["O", 0.7208, 0.7565, 0.8188], ["Si", 0.2034, 0.5697, 0.9424], ["O", 0.8944, 0.0856, 0.77], ["O", 0.6585, 0.6424, 0.9164], ["O", 0.1089, 0.852, 0.7346], ["O", 0.3935, 0.9762, 0.7322], ["Si", 0.3613, 0.4037, 0.9447], ["O", 0.1558, 0.4907, 0.7764], ["O", 0.8098, 0.683, 0.6267], ["Ga", 0.8327, 0.8562, 0.6394], ["O", 0.3719, 0.1553, 0.6275], ["O", 0.4241, 0.7314, 0.8126], ["O", 0.6624, 0.314, 0.9608], ["O", 0.6979, 0.5137, 0.6788], ["Si", 0.3297, 0.3781, 0.6461], ["O", 0.6527, 0.7903, 0.9615], ["O", 0.3864, 0.3322, 0.9187], ["Si", 0.0422, 0.0648, 0.9307], ["O", 0.7795, 0.0203, 0.8692], ["Si", 0.8488, 0.7721, 0.8369], ["Ga", 0.3696, 0.3224, 0.7367], ["Ga", 0.836, 0.16, 0.7957], ["Ga", 0.9377, 0.7232, 0.7581], ["O", 0.3008, 0.6944, 0.9628], ["O", 0.4734, 0.4679, 0.6289], ["O", 0.29, 0.6236, 0.7198], ["Ga", 0.733, 0.5719, 0.8932], ["O", 0.9047, 0.1285, 0.6842], ["O", 0.9002, 0.481, 0.6309], ["Si", 0.6871, 0.0699, 0.8516], ["Si", 0.1578, 0.7957, 0.6585], ["O", 0.9714, 0.9941, 0.9603], ["O", 0.3898, 0.3159, 0.7735], ["O", 0.0572, 0.4565, 0.9605], ["O", 0.6245, 0.3841, 0.8841], ["O", 0.4937, 0.1423, 0.6757], ["O", 0.1777, 0.0415, 0.9264], ["O", 0.1037, 0.6009, 0.818], ["Si", 0.6832, 0.5268, 0.712], ["Ga", 0.46, 0.2528, 0.8989], ["O", 0.9511, 0.0005, 0.9021], ["O", 0.806, 0.1765, 0.9645], ["Si", 0.1728, 0.8919, 0.9311], ["Ga", 0.5481, 0.8867, 0.6473], ["Ga", 0.3732, 0.0407, 0.8404], ["O", 0.8192, 0.935, 0.7255], ["O", 0.8773, 0.5173, 0.8979], ["Ga", 0.5302, 0.0454, 0.7052], ["O", 0.24, 0.3673, 0.7244], ["O", 0.6884, 0.0274, 0.8184], ["Ga", 0.8554, 0.2385, 0.702], ["O", 0.5076, 0.0138, 0.6277], ["O", 0.3988, 0.7228, 0.6291], ["Si", 0.8879, 0.9862, 0.6954], ["O", 0.2954, 0.1383, 0.722], ["O", 0.5179, 0.5016, 0.7169], ["O", 0.2998, 0.8805, 0.9166], ["O", 0.5431, 0.034, 0.9603], ["Si", 0.8099, 0.3164, 0.6414], ["O", 0.6528, 0.8465, 0.7684], ["O", 0.6978, 0.1728, 0.7243], ["O", 0.3137, 0.5099, 0.6645], ["Si", 0.6618, 0.1807, 0.9459], ["Ga", 0.9927, 0.8155, 0.7026], ["Si", 0.0407, 0.644, 0.8984], ["Ga", 0.6043, 0.8104, 0.8046], ["Si", 0.4976, 0.1474, 0.6423], ["O", 0.2879, 0.4902, 0.9347], ["Ga", 0.8345, 0.5782, 0.6534], ["O", 0.8087, 0.8433, 0.6769], ["O", 0.9451, 0.932, 0.848], ["O", 0.7927, 0.6708, 0.8629], ["Si", 0.2607, 0.6065, 0.6463], ["Si", 0.0983, 0.731, 0.8341], ["O", 0.5124, 0.5168, 0.9613], ["Ga", 0.9529, 0.2811, 0.9408], ["O", 0.8987, 0.8491, 0.7707], ["O", 0.6719, 0.4074, 0.7328], ["O", 0.156, 0.5218, 0.6214], ["O", 0.8311, 0.6745, 0.722], ["Ga", 0.3689, 0.5325, 0.7045], ["O", 0.8167, 0.3274, 0.6743], ["O", 0.1613, 0.8584, 0.9635], ["O", 0.3633, 0.0982, 0.8764], ["Ga", 0.2665, 0.5711, 0.81], ["O", 0.7914, 0.6453, 0.9628], ["Si", 0.8149, 0.9257, 0.7595]]}, "definitions": "The barrier for holes is the channel's valence edge less the insulator's, and that for electrons is the insulator's conduction edge less the channel's. By our own rule, the glass's valence edge passes over one filled level for every 20 anions, which in oxides usually puts it 0.2 to 0.7 eV under the highest, and with nitrogen can put it further. Its conduction edge passes over up to as many empty levels that are spread over fewer than ten atoms.", "run_times": ["r²SCAN and HSE06 on the channel's crystal (4 atoms): 11 s on 16 vCPUs (Intel Xeon).", "melt, quench and vibrations of the glass with PET-MAD, 6 runs (121 atoms): 2,472 to 2,570 s each on 4 vCPUs (AMD EPYC).", "r²SCAN relaxation of the glass in the DFT code, 6 runs (121 atoms): 271 to 536 s each on 16 vCPUs (AMD EPYC, Intel Xeon).", "levels of the glass in the DFT code, once with HSE06 and twice with dielectric-dependent PBE0, 6 runs (121 atoms): 306 to 722 s each on 16 vCPUs (AMD EPYC).", "melt and quench of the insulator on the channel with PET-MAD, 10 runs (298 atoms): 1,031 to 2,038 s each on 16 vCPUs (AMD EPYC, Intel Xeon).", "r²SCAN relaxation of the stack in the DFT code, 10 runs (388 atoms): 245 to 901 s each on 16 vCPUs (AMD EPYC, Intel Xeon)."]}